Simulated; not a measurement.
{"formula": "Ca3Mn3N5", "space_group": "P-1", "property": "altermagnetism and spin splitting", "method": {"name": "r²SCAN", "program": "dft", "known_error": "Its classing of a given order agreed with a second analysis for all 137 antiferromagnets in our tests, so it is as sure as the calculated order and structure."}, "notes": ["The remaining notes are on the crystal's structure and ground state.", "r²SCAN can choose the wrong magnetic order, or give one to a crystal that really has none."], "caution": "The crystal's structure or ground state is in some doubt; see the notes after the results.", "values": {"is_altermagnet": false, "largest_spin_moment_within_a_sphere_μB": 3.27}, "structure": {"cell": {"a": 5.728, "b": 6.802, "c": 8.322, "alpha": 106.87, "beta": 106.35, "gamma": 93.78}, "sites": [["Ca", "2i", 0.1457, 0.1793, 0.2002], ["Ca", "2i", 0.1651, 0.3735, 0.8798], ["Ca", "2i", 0.3047, 0.9062, 0.5935], ["Mn", "2i", 0.2042, 0.4521, 0.5691], ["Mn", "2i", 0.3839, 0.6374, 0.2783], ["Mn", "2i", 0.4022, 0.8206, 0.9699], ["N", "2i", 0.1085, 0.553, 0.373], ["N", "2i", 0.2085, 0.7251, 0.0734], ["N", "2i", 0.279, 0.0278, 0.8917], ["N", "2i", 0.3371, 0.2019, 0.5029], ["N", "2i", 0.4488, 0.6075, 0.7992]], "relaxed_in": "r²SCAN", "starting_structure": "a calculated one from the Materials Project"}, "ground_state": {"method": "r²SCAN", "program": "dft", "energy_above_hull_meV_per_atom": 47, "magnetic_order": "antiferromagnetic"}, "notes_on_the_results": {"notes": ["In the calculated order, spins are opposed in all of the Mn3–Mn3 pairs at 2.46 Å and in all of the Mn1–Mn1 pairs at 2.52 Å. An element's sites are numbered as they come in the structure. The real crystal's pattern can be another.", "It isn't an altermagnet, since a translation takes one spin's atoms to the other's, which makes the two spins' bands the same at every k-point. None of the orders that were searched is one.", "The remaining notes are on the crystal's structure and ground state.", "Calculated moments can open a gap as narrow as this crystal's in one that is really a metal, as r²SCAN's do in TaSe₂, though a real gap may also be wider."]}}